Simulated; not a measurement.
{"formula": "PbBi2O6", "space_group": "P4_2/mnm", "property": "electric field gradients and quadrupole couplings", "method": {"name": "r²SCAN", "program": "dft", "known_error": "In our tests on 74 crystals, 83 quadrupole couplings of various elements lay typically 10% from the measured ones, and within 25% four times in five, though small ones can be far off."}, "notes": ["The gradients are for atoms at rest. Vzz is the tensor's principal value of largest size. A coupling is the size of eQVzz/h, for the isotope's tabulated quadrupole moment Q (Stone, IAEA, INDC(NDS)-0833, 2021, and for Bi arXiv:2503.19488). A site's number counts its element's sites in the structure's order. The gradients are calculated with harder PAW data than usual, which can change the gradients at elements other than Bi by about a tenth.", "Spin–orbit coupling is left out, which can move the gradients at and beside Pb and Bi. In our tests it moved some heavy elements' by next to nothing, and Bi's in Bi₂Se₃ by over half."], "caution": "Some of these results are doubtful; see the notes after them.", "structure": {"cell": {"a": 5.063, "c": 10.479}, "sites": [["Pb", "2a", 0, 0, 0], ["Bi", "4e", 0, 0, 0.3331], ["O", "4f", 0.3065, 0.3065, 0], ["O", "8j", 0.3088, 0.3088, 0.3343]], "relaxed_in": "r²SCAN", "starting_structure": "a calculated one from the Open Quantum Materials Database"}, "values": {"sites": {"Pb": {"Vzz_1e21_V_per_m2": 19.7, "asymmetry": 0.33}, "Bi": {"Vzz_1e21_V_per_m2": 15.1, "asymmetry": 0.46, "Vzz_axis": "at right angles to c", "isotope": "209Bi", "quadrupole_coupling_size_MHz": 154, "highest_NQR_line_MHz": 25.2}, "O1": {"Vzz_1e21_V_per_m2": -12.1, "asymmetry": 0.11, "isotope": "17O", "quadrupole_coupling_size_MHz": 7.49, "highest_NQR_line_MHz": 2.24}, "O2": {"Vzz_1e21_V_per_m2": -12.0, "asymmetry": 0.04, "isotope": "17O", "quadrupole_coupling_size_MHz": 7.45, "highest_NQR_line_MHz": 2.23}}}, "ground_state": {"method": "r²SCAN", "program": "dft", "energy_above_hull_meV_per_atom": 61, "magnetic_order": "none"}, "notes_on_the_results": {"notes": ["By Löwdin's projections, Bi's p orbital along the axis of Vzz holds 0.51 electrons, and the two across it 0.54 each on average. These counts move charge from anions to cations, so they compare only between sites with like neighbours, and to about 0.03 electron. In our tests an imbalance of under 0.2 electron followed the gradient poorly.", "At Pb, O1 and O2, a coarser mesh of k-points may change the gradient by up to a quarter, or by 0.04 × 10²¹ V/m² where it is small.", "The remaining notes are on the crystal's structure and ground state.", "Learned potentials relaxed some other structures of this formula and put them higher, and DFT didn't calculate them, so one may still be lower.", "By the formula's charges, its Bi has a partly filled s shell, so in the real crystal those ions may split into two valences and open a gap. In our tests BaBiO₃, SrBiO₃ and BiO₂ were metals with one Bi site, but had gaps in lower forms with two."]}, "run_times": {"this_property": ["r²SCAN single point with electric field gradients, 2 runs (18 atoms, 800 eV cutoff): 28 s (384 k-points) and 43 s (726 k-points) on 16 vCPUs (Intel Xeon).", "r²SCAN single point (18 atoms, 384 k-points): 24 s on 16 vCPUs (Intel Xeon).", "Together these used 25 vCPU-minutes."]}}